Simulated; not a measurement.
{"formula": "CdMnInBr5", "space_group": "C2/c", "property": "relaxed structure and formation energy", "method": {"name": "r²SCAN+U+rVV10 (U = 1.7 eV on Mn)", "program": "dft", "known_error": "On oxides and halides with a U in our tests, it missed measured formation enthalpies by 0.03 eV per atom and volumes by 2% on average. Its competing phases and elements may have used any of our builds. Put on one zero, their energies agreed within 0.13 meV per atom in nine of ten, but about one magnetic run in fifty ended in another state."}, "notes": ["A learned potential took the relaxation's first steps, and DFT finished it. No distortion of lower symmetry was looked for, except any that an order of spins or orbitals brings, so the crystal may be unstable against one.", "The hull is built from a list of measured and predicted phases of these elements, in the same method. Most of those were relaxed by a learned potential and then loosely by DFT, which in a few left the potential's cell as it was.", "The energies of the metals with a U, and of O₂, F₂ and Cl₂, each have a shift that is fitted to measured formation enthalpies.", "A label such as Br1 counts that element's sites, in the structure's order.", "Our list of phases has no other structure of this formula, so none was compared.", "Its gap is called direct or indirect in the zone of the magnetic cell, which is twice as large as the crystal's primitive cell and folds its bands.", "In our tests on five chlorides and bromides, the gap in r²SCAN with a U was up to 1.5 eV too narrow.", "r²SCAN+U+rVV10 can choose the wrong magnetic order, or give one to a crystal that really has none."], "structure": {"cell": {"a": 9.104, "b": 12.282, "c": 9.739, "beta": 111.13}, "sites": [["Cd", "4a", 0, 0, 0], ["Mn", "4e", 0, 0.3198, 0.25], ["In", "4e", 0, 0.6509, 0.25], ["Br", "4e", 0, 0.9112, 0.25], ["Br", "8f", 0.1278, 0.2039, 0.1134], ["Br", "8f", 0.1871, 0.4307, 0.458]], "relaxed_in": "r²SCAN+U+rVV10 (U = 1.7 eV on Mn)", "before_relaxation": {"source": "a calculated one from the Alexandria database", "space_group": "C2/c", "cell": {"a": 9.388, "b": 12.568, "c": 10.02, "beta": 112.94}, "sites": [["Cd", "4a", 0, 0, 0], ["Mn", "4e", 0, 0.3162, 0.25], ["In", "4e", 0, 0.6543, 0.25], ["Br", "4e", 0, 0.9153, 0.25], ["Br", "8f", 0.1198, 0.2054, 0.1138], ["Br", "8f", 0.1835, 0.4358, 0.4403]]}}, "values": {"formation_energy_eV_per_atom": -0.98, "energy_above_hull_meV_per_atom": 72, "band_gap_eV": 2.75, "gap_is_direct": true, "least_direct_gap_eV": 2.75, "density_g_per_cm3": 4.46, "volume_Å3_per_atom": 31.74, "magnetic_order": "antiferromagnetic", "kind_of_order_is_decided_in_this_method": true, "net_moment_μB_per_formula_unit": 0.0, "dimensions_of_bonding": 3, "is_polar": false, "nearest_neighbours_Å": {"Mn–Br": 2.5, "Cd–Br": 2.67, "In–Br": 3.2}, "neighbours": {"Cd": "6 Br (2 at 2.67, 2 at 2.81 and 2 at 2.86 Å) [CdBr₆ octahedron, angles 82 to 98°]", "Mn": "4 Br (2 at 2.50 and 2 at 2.52 Å) [MnBr₄ tetrahedron, angles 101 to 115°]", "In": "7 Br at 3.20 to 3.75 Å [2 more Br at 3.94 Å]", "Br1": "2 Cd at 2.67 Å (132° apart) and 1 In at 3.20 Å", "Br2": "1 Mn at 2.50 Å, 1 Cd at 2.81 Å (Mn–Br–Cd 121°) and 2 In at 3.23 and 3.75 Å", "Br3": "1 Mn at 2.52 Å, 1 Cd at 2.86 Å (Mn–Br–Cd 129°) and 1 In at 3.44 Å"}, "lowest_mixture_of_other_formulas": [{"formula": "MnInBr3", "space_group": "Pnma", "share_of_atoms": 0.625, "formation_energy_eV_per_atom": -1.054, "structure_is_from": "the Materials Project"}, {"formula": "CdBr2", "space_group": "P6_3mc", "share_of_atoms": 0.375, "formation_energy_eV_per_atom": -1.048, "structure_is_from": "the Materials Project"}], "energy_above_that_mixture_meV_per_atom": 72}, "notes_on_the_results": {"notes": ["Through its 6 Br, Cd shares edges with 4 In, and corners with 2 Cd (Cd–Br–Cd 132°) and 4 Mn. Through its 4 Br, Mn shares an edge with 1 In, and corners with 4 Cd and 4 In. Through its 7 Br, In shares edges with 4 Cd, 1 Mn and 2 In, and corners with 4 Mn.", "The formation energy is relative to hcp Cd, Mn's fitted energy, fcc In and solid Br₂.", "Occupations of the d shells' natural orbitals, out of 1 for each spin, with U = 1.7 eV on Mn: Mn, majority 1.00 × 3, 0.99 × 2 and minority 0.08 × 2, 0.06, 0.04, 0.03."]}, "run_times": {"relaxation_and_ground_state": ["The learned potential PET-OMat, first guess at the structure, which DFT may not use (16 atoms): 8 s on 4 vCPUs (AMD EPYC).", "r²SCAN+U+rVV10 single point, 13 runs (spin-polarised): from 8 s (16 atoms, 3×3×3 k-mesh, light settings) to 30 s (32 atoms, 12 k-points, light settings) on 16 vCPUs, summing to 3.3 min.", "r²SCAN+U+rVV10 relaxation, 4 runs (spin-polarised): from 29 s (16 atoms, 3×3×3 k-mesh, 8 steps) to 52 s (32 atoms, 48 k-points, 2 steps) on 16 vCPUs (Intel Xeon), summing to 2.4 min.", "r²SCAN+U+rVV10 single point with band energies, 3 runs (32 atoms, 48 k-points, spin-polarised): from 29 s (bands at 10 k-points) to 2.2 min (bands at 55 k-points) on 16 vCPUs, summing to 3.6 min.", "Together these used 2.5 vCPU-hours."]}}